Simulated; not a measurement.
{"formula": "Cs3K3HgCl8", "space_group": "R-3m", "property": "orbital make-up of the electronic states", "method": {"name": "r²SCAN+rVV10, with Löwdin's projections of the states", "program": "our DFT code", "known_error": "In our tests on 61 crystals, our DFT code and VASP agreed within 0.05 eV on a centre and 1 point on a share nine times in ten, but another choice of orbitals often changes a share by 10 to 60% of itself, and typically moves a centre by 0.1 eV, or by 0.3 for an early metal's d and 0.7 for a metal's p."}, "notes": ["Our DFT code projects the states on free atoms' orbitals, made orthogonal by Löwdin's method, and our own script averages over energy, so counts and shares are approximate.", "A shell's centre is the mean energy of the middle 80% of its filled states, over all its element's atoms, and its marks are the means around their 10% and 90% points. Its count includes its share of the bonds, so a formally empty shell has one too.", "Energies are from the valence-band top, and states are counted down to −17 eV. A shell may have gaps between its marks, so its centre is a mean and needn't be a level. Weight in a distant band can pull a mark far out, and the centre too.", "The shares of the highest filled and the lowest empty state are means over any states that are degenerate with them. Those within 0.3 eV can differ, since a flatter band nearby can outweigh that state.", "The empty d shell of Cs isn't projected on, so the other atoms' shares take in part of that weight.", "These states are calculated without spin–orbit coupling, which would split Cs 5p and Hg 5d.", "The remaining notes are on the crystal's structure and ground state.", "The gap of a halide in r²SCAN+rVV10 is typically 25 to 35% too narrow, by our tests."], "caution": "Some of these results are doubtful; see the notes after them.", "structure": {"cell": {"a": 8.918, "c": 23.65}, "sites": [["Cs", "9d", 0.5, 0, 0.5], ["K", "9e", 0.5, 0, 0], ["Hg", "3a", 0, 0, 0], ["Cl", "6c", 0, 0, 0.2604], ["Cl", "18h", 0.146, 0.854, 0.0645]], "relaxed_in": "r²SCAN+rVV10", "starting_structure": "a calculated one from the Alexandria database"}, "values": {"filled_shells": {"Cs 5p": {"electrons_per_atom": 6.0, "centre_eV": -6.38, "lower_mark_eV": -6.6, "upper_mark_eV": -6.2}, "K 3p": {"electrons_per_atom": 6.0, "centre_eV": -11.29, "lower_mark_eV": -11.4, "upper_mark_eV": -11.2}, "Hg 5d": {"electrons_per_atom": 10.0, "centre_eV": -4.66, "lower_mark_eV": -4.9, "upper_mark_eV": -3.3}, "Cl 3p": {"electrons_per_atom": 5.8, "centre_eV": -0.95, "lower_mark_eV": -2.1, "upper_mark_eV": -0.4}}, "shares_within_0.3_eV_of_the_valence_band_top_percent": {"Cl 3p": 86, "Hg 5d": 12, "the rest": 2}, "shares_within_0.3_eV_of_the_conduction_band_bottom_percent": {"Cl 3p": 29, "the rest": 71}, "shares_of_the_highest_filled_state_percent": {"Cl 3p": 87, "Hg 5d": 13, "the rest": 1}, "shares_of_the_lowest_empty_state_percent": {"Cl 3p": 25, "the rest": 75}}, "ground_state": {"method": "r²SCAN+rVV10", "program": "our DFT code", "energy_above_hull_meV_per_atom": 50, "magnetic_order": "none"}, "notes_on_the_results": {"notes": ["The highest energy at which Cs 5p holds most of the states is −6.19 eV, and the next band begins 1.30 eV above that. The highest energy at which K 3p holds most of the states is −11.14 eV, and the next band begins 4.35 eV above that.", "The rest of the states lies in shells that aren't named, such as most elements' outer s, or in no orbital, as between the atoms. At the conduction-band bottom it is so large that the named shells are a poor description. Most metals' empty p shells aren't projected on, so their neighbours' counts and shares take in part of that weight."]}, "run_times": {"this_property": ["Our DFT code, r²SCAN+rVV10 single point with density of states (15 atoms, 4×4×4 k-mesh, 8×8×8 k-mesh for the density of states): 30 s on 16 vCPUs (Intel Xeon)."]}}